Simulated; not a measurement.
{"formula": "VOF3", "space_group": "P2_12_12_1", "property": "band gap", "method": {"name": "HSE06, without phonons or spin–orbit coupling, but for the values that name the coupling", "program": "dft"}, "notes": ["Coordinates of k are in the reciprocal axes of the conventional cell."], "caution": "The crystal's structure or ground state is in some doubt; see the notes after the results.", "values": {"band_gap_eV": 4.92, "gap_type": "indirect, but nearly direct", "valence_top_at": "Γ", "conduction_bottom_at": "zone-boundary point k = (0, 0, 0.5)", "least_direct_gap_eV": 4.94, "least_direct_gap_at": "Γ", "band_gap_with_spin_orbit_eV": 4.91}, "structure": {"cell": {"a": 5.52, "b": 4.733, "c": 8.937}, "sites": [["V", "4a", 0.1809, 0.1014, 0.1095], ["O", "4a", 0.1378, 0.7408, 0.4973], ["F", "4a", 0.0956, 0.3832, 0.2349], ["F", "4a", 0.1223, 1.0527, 0.7334], ["F", "4a", 0.1095, 0.7975, 0.011]], "relaxed_in": "r²SCAN+rVV10", "starting_structure": "a calculated one from the Materials Project"}, "ground_state": {"method": "r²SCAN+rVV10", "program": "dft", "energy_above_hull_meV_per_atom": 6, "band_gap_eV": 3.57, "magnetic_order": "none"}, "notes_on_the_results": {"notes": ["The gap with spin–orbit coupling is HSE06's, less the 0.01 eV that the coupling takes from the gap in r²SCAN on this structure.", "The remaining notes are on the crystal's structure and ground state.", "The crystal's relaxation moved far from the starting structure.", "The crystal's strongest bonds, judged by their lengths, formed chains before its relaxation, and now form a three-dimensional network.", "The crystal lies 6 meV per atom above another structure of this formula, one from our own calculations in space group P2_1/c."], "on_the_method": {"known_error": "In our tests on 35 oxides of early transition metals to which it gave over 4 eV, HSE06's gap was always wider than the measured one, mostly an edge of absorption, by 1.0 eV on average."}}, "run_times": {"this_property": ["HSE06 single point with band energies (20 atoms, 24 k-points, bands at 7 k-points): 34 s on 16 vCPUs (AMD EPYC).", "r²SCAN single point, 2 runs (20 atoms): 11 s (48 k-points) and 21 s (180 k-points) on 4 vCPUs (AMD EPYC).", "r²SCAN single point with band energies (20 atoms, 48 k-points, bands at 71 k-points): 12 s on 16 vCPUs (AMD EPYC).", "r²SCAN single point with band energies, 2 runs (20 atoms, 48 k-points): 17 s (bands at 11 k-points) and 20 s (bands at 32 k-points) on 4 vCPUs (AMD EPYC).", "r²SCAN+SOC single point with band energies (20 atoms, 48 k-points, with a search for the band edges over many further k-points): 47 s on 16 vCPUs (AMD EPYC).", "Together these used 29 vCPU-minutes.", "Of these, the runs added for a study of the band edges with spin–orbit coupling (methods run: r²SCAN, r²SCAN+SOC) used 20 vCPU-minutes.", "A calculation may also rest on runs that weren't added for it."]}}